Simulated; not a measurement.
{"material": "amorphous Al₀.₉Sc₀.₁O₁.₅ on 4H-SiC", "family": "amorphous insulators on GaN and silicon carbide", "design": {"channel": "4H-SiC", "host": "Al", "guest": "Sc", "share": 0.1, "nitrogen": 0}, "what": "one cell of amorphous Al₀.₉Sc₀.₁O₁.₅", "formula": "Al45Sc5O75", "method": "Quenched from the melt with the learned potential PET-MAD, which also gave the vibrations, and relaxed with its cell in r²SCAN (our DFT code). The gap with vibrations is from one snapshot, so its difference from the gap at rest is noisy. A gap is at Γ. It passes over one filled level for every 20 anions, and up to as many empty ones that are spread over fewer than ten atoms. Our DFT code is version 0.2.0, and VASP is version 6.6.1, in our patched build r10. PET-MAD gives forces in two ways, as the gradient of its energy and by a quicker direct prediction, which needn't agree with it. This cell was quenched with the gradient, and the glasses in the method's own check against measurements with the direct forces. The optical permittivity is from r²SCAN in VASP.", "check_against_measurements": {"summary": "Barriers for holes were compared with 18 photoemission values from three groups, mostly of simple oxides on GaN. A change of insulator within one group's values was 0.63 eV off, against 1.03 eV for predicting no change, but among the metal oxides alone it was hardly better than predicting no change. Barriers for electrons failed the same check (1.6 eV off, no better than no change), and oxynitrides, the interface's own dipole and the other properties are unchecked.", "properties": {"barrier for holes": {"bar": "missed, with an error in a change of 0.63 eV, where 0.5 was allowed and predicting no change gives 1.03", "least_change_taken_as_resolved": "0.65 eV"}}, "failed": {"barrier for electrons": "an error in a change of 1.63 eV, against a bar of 0.50 and 1.60 for predicting no change"}}, "known_limit": "Against 12 measured cases on GaN and SiC, ten of this method's conduction edges were within about 0.8 eV, as often high as low. MgO's was about 3 eV too low, and that of an oxide of Al and Ti 1.5 eV too high. So a change in the barrier for electrons between insulators was no better than predicting none.", "caveats": ["By our own rule, a cell is partly crystallised if its cations' strongest Bragg peak is over half a perfect crystal's. Glassy ones have 0.15 to 0.4 of it, and some lie between.", "The hybrid's gaps of these glasses can miss those of real films by about 2 eV either way. Silica's is 9.9 eV against a measured 8.9 (Afanas'ev and Stesmans, 2000), and MgO's barriers on GaN are 2.3 eV for holes and 0.1 for electrons, against a measured 1.2 and 2.8 (Supardan and colleagues, 2019)."], "quench_ps": 14.1, "partly_crystallised": false, "density_g_cm3": 3.1, "optical_permittivity_zz": 2.889, "gap_ev": {"r2scan": 4.354, "hse06": 5.458, "dielectric_dependent_pbe0": 7.172, "dielectric_dependent_pbe0_with_vibrations": 6.878}, "cations": {"Al": {"anions_around": 4.533, "median_bond_angstrom": 1.804}, "Sc": {"anions_around": 6.0, "median_bond_angstrom": 2.132}}, "largest_force_left_ev_angstrom": 0.041, "structure_from_learned_potential": {"lattice_angstrom": [[11.23, 0.0, 0.0], [0.0, 11.23, 0.0], [0.0, 0.0, 11.23]], "sites_fractional": [["O", 0.3243, 0.0632, 0.3833], ["O", 0.1405, 0.6905, 0.7947], ["O", 0.3299, 0.5489, 0.7583], ["O", 0.5154, 0.3975, 0.8055], ["Al", 0.2805, 0.2243, 0.6492], ["O", 0.9791, 0.7008, 0.9922], ["Al", 0.4157, 0.1854, 0.4237], ["O", 0.6662, 0.6245, 0.7179], ["Al", 0.4777, 0.3469, 0.0448], ["O", 0.2924, 0.3875, 0.6061], ["O", 0.8643, 0.7603, 0.6578], ["O", 0.7272, 0.7939, 0.8861], ["Al", 0.484, 0.0722, 0.9226], ["O", 0.0097, 0.8966, 0.7968], ["Al", 0.6814, 0.1664, 0.0119], ["O", 0.4236, 0.1842, 0.5858], ["Al", 0.7458, 0.55, 0.3327], ["Al", 0.3112, 0.6865, 0.8434], ["Al", 0.0643, 0.9199, 0.1539], ["Al", 0.2753, 0.7995, 0.5109], ["Al", 0.3336, 0.95, 0.7345], ["Sc", 0.322, 0.9157, 0.2803], ["Al", 0.7515, 0.2669, 0.7925], ["Al", 0.5748, 0.5769, 0.1723], ["O", 0.8928, 0.3918, 0.5239], ["Al", 0.6576, 0.0732, 0.4027], ["Al", 0.963, 0.8819, 0.6379], ["O", 0.7349, 0.5809, 0.1651], ["Al", 0.8248, 0.7436, 0.4839], ["O", 0.0692, 0.1237, 0.8942], ["O", 0.4635, 0.031, 0.7727], ["Al", 0.536, 0.8724, 0.4768], ["O", 0.6061, 0.4233, 0.1054], ["O", 0.1266, 0.2198, 0.2781], ["Sc", 0.8908, 0.6835, 0.1655], ["O", 0.6545, 0.1578, 0.7541], ["Al", 0.1098, 0.6706, 0.6409], ["Al", 0.2175, 0.3676, 0.4693], ["O", 0.5794, 0.0163, 0.5341], ["O", 0.3545, 0.4153, 0.9809], ["O", 0.9044, 0.4903, 0.0621], ["O", 0.2207, 0.0701, 0.73], ["Al", 0.2259, 0.1643, 0.9028], ["Al", 0.5462, 0.1057, 0.659], ["O", 0.794, 0.0302, 0.3097], ["O", 0.0696, 0.0098, 0.3991], ["O", 0.1067, 0.8263, 0.5834], ["O", 0.4194, 0.7782, 0.4068], ["O", 0.1037, 0.4498, 0.9246], ["O", 0.7471, 0.3058, 0.952], ["O", 0.4465, 0.3306, 0.1986], ["Al", 0.1086, 0.152, 0.141], ["Al", 0.4431, 0.6176, 0.3853], ["O", 0.9107, 0.2632, 0.7981], ["O", 0.1997, 0.2386, 0.039], ["O", 0.01, 0.8071, 0.2425], ["O", 0.7089, 0.2004, 0.1647], ["O", 0.406, 0.5778, 0.2068], ["O", 0.5552, 0.1852, 0.3527], ["Sc", 0.9146, 0.0709, 0.4638], ["O", 0.0952, 0.4329, 0.4034], ["Al", 0.3314, 0.4276, 0.2659], ["Al", 0.273, 0.9142, 0.0064], ["Al", 0.3808, 0.6876, 0.0913], ["O", 0.2045, 0.8244, 0.3724], ["Al", 0.7363, 0.8841, 0.2642], ["O", 0.175, 0.2146, 0.527], ["O", 0.357, 0.8415, 0.1198], ["Al", 0.5962, 0.6988, 0.9225], ["O", 0.3701, 0.8888, 0.5967], ["O", 0.2003, 0.008, 0.1702], ["O", 0.7806, 0.859, 0.1156], ["O", 0.6984, 0.3869, 0.342], ["O", 0.286, 0.8577, 0.8523], ["O", 0.8987, 0.8904, 0.4827], ["O", 0.3311, 0.0565, 0.9629], ["Sc", 0.9227, 0.424, 0.6984], ["O", 0.9037, 0.2409, 0.3271], ["Al", 0.8032, 0.3071, 0.4311], ["Al", 0.1749, 0.125, 0.3926], ["Al", 0.3645, 0.4121, 0.8218], ["Al", 0.6031, 0.2992, 0.2471], ["O", 0.1943, 0.4359, 0.1809], ["O", 0.9791, 0.0474, 0.1552], ["O", 0.7875, 0.7469, 0.3217], ["Al", 0.3471, 0.5364, 0.5997], ["Al", 0.2034, 0.4003, 0.0298], ["O", 0.5255, 0.2113, 0.9859], ["Al", 0.8626, 0.148, 0.2041], ["O", 0.1195, 0.8823, 0.0114], ["O", 0.4682, 0.7166, 0.8452], ["Al", 0.9877, 0.5493, 0.943], ["O", 0.6773, 0.5552, 0.9263], ["O", 0.9638, 0.2472, 0.0947], ["O", 0.9825, 0.6869, 0.4535], ["Al", 0.0446, 0.8332, 0.4033], ["Al", 0.0634, 0.0423, 0.761], ["O", 0.7556, 0.1698, 0.4909], ["Al", 0.6362, 0.4866, 0.7886], ["O", 0.97, 0.045, 0.6371], ["O", 0.8957, 0.5671, 0.8143], ["Al", 0.9776, 0.5244, 0.4616], ["O", 0.7635, 0.5889, 0.4906], ["O", 0.2525, 0.6584, 0.5723], ["Sc", 0.0221, 0.379, 0.2472], ["O", 0.2727, 0.6546, 0.9915], ["Al", 0.7507, 0.4632, 0.0378], ["O", 0.4887, 0.5828, 0.5447], ["O", 0.5874, 0.5935, 0.3291], ["O", 0.6529, 0.7833, 0.527], ["Al", 0.6327, 0.635, 0.5669], ["O", 0.5972, 0.9302, 0.3329], ["O", 0.9063, 0.5185, 0.3093], ["Al", 0.0713, 0.7885, 0.8965], ["Al", 0.746, 0.9274, 0.9797], ["O", 0.8175, 0.0804, 0.966], ["O", 0.3246, 0.3016, 0.3757], ["O", 0.0384, 0.5352, 0.616], ["Al", 0.9328, 0.1992, 0.9441], ["O", 0.6103, 0.009, 0.9895], ["O", 0.2903, 0.27, 0.8034], ["O", 0.5398, 0.6908, 0.07], ["O", 0.3256, 0.5145, 0.4052], ["O", 0.7407, 0.3995, 0.7148], ["Al", 0.7995, 0.6895, 0.7801]]}, "structure_after_r2scan": {"lattice_angstrom": [[11.249, 0.004, -0.028], [0.004, 11.05, 0.035], [-0.028, 0.035, 11.371]], "sites_fractional": [["O", 0.3249, 0.0605, 0.3835], ["O", 0.1403, 0.6903, 0.7971], ["O", 0.3294, 0.5514, 0.7661], ["O", 0.5152, 0.3978, 0.7969], ["Al", 0.2817, 0.2282, 0.6483], ["O", 0.9776, 0.7033, 0.9884], ["Al", 0.4183, 0.1824, 0.4255], ["O", 0.6662, 0.6251, 0.7168], ["Al", 0.4768, 0.3436, 0.0485], ["O", 0.2985, 0.3926, 0.6048], ["O", 0.863, 0.7617, 0.6562], ["O", 0.7273, 0.7935, 0.8859], ["Al", 0.4835, 0.0707, 0.9222], ["O", 0.0086, 0.8997, 0.7948], ["Al", 0.6818, 0.1646, 0.0126], ["O", 0.4237, 0.1828, 0.5859], ["Al", 0.7464, 0.5562, 0.3321], ["Al", 0.3098, 0.6895, 0.85], ["Al", 0.0628, 0.919, 0.1535], ["Al", 0.2667, 0.8029, 0.5175], ["Al", 0.3255, 0.9515, 0.7423], ["Sc", 0.3186, 0.9116, 0.2834], ["Al", 0.7512, 0.2606, 0.7902], ["Al", 0.574, 0.5775, 0.1736], ["O", 0.8948, 0.3888, 0.5235], ["Al", 0.6606, 0.0725, 0.4015], ["Al", 0.9639, 0.8831, 0.6368], ["O", 0.7333, 0.5812, 0.1657], ["Al", 0.8259, 0.7425, 0.4842], ["O", 0.067, 0.1256, 0.8977], ["O", 0.4598, 0.03, 0.7745], ["Al", 0.5445, 0.8694, 0.4659], ["O", 0.6056, 0.4213, 0.1055], ["O", 0.1281, 0.22, 0.2761], ["Sc", 0.8904, 0.6813, 0.1601], ["O", 0.6561, 0.1496, 0.7491], ["Al", 0.113, 0.6671, 0.6461], ["Al", 0.2284, 0.3798, 0.4662], ["O", 0.5763, 0.0137, 0.5299], ["O", 0.3567, 0.4133, 0.9812], ["O", 0.9, 0.4951, 0.0591], ["O", 0.2159, 0.0748, 0.7361], ["Al", 0.2235, 0.1671, 0.9013], ["Al", 0.5434, 0.0988, 0.6583], ["O", 0.7968, 0.0298, 0.3079], ["O", 0.073, 0.0112, 0.3986], ["O", 0.1047, 0.8225, 0.5848], ["O", 0.4201, 0.7815, 0.4101], ["O", 0.1004, 0.4496, 0.926], ["O", 0.7488, 0.3035, 0.949], ["O", 0.4469, 0.3253, 0.1986], ["Al", 0.109, 0.1543, 0.1395], ["Al", 0.4425, 0.6175, 0.3887], ["O", 0.9105, 0.2587, 0.7976], ["O", 0.1994, 0.2407, 0.0378], ["O", 0.009, 0.8051, 0.2422], ["O", 0.7098, 0.1999, 0.1635], ["O", 0.4086, 0.5731, 0.202], ["O", 0.5563, 0.184, 0.3526], ["Sc", 0.919, 0.0741, 0.4622], ["O", 0.0982, 0.4345, 0.4034], ["Al", 0.3331, 0.4259, 0.2617], ["Al", 0.2686, 0.9205, 0.0156], ["Al", 0.3815, 0.6861, 0.0904], ["O", 0.2022, 0.8188, 0.3759], ["Al", 0.7405, 0.8823, 0.2621], ["O", 0.1788, 0.2191, 0.5265], ["O", 0.3547, 0.84, 0.1229], ["Al", 0.5948, 0.6996, 0.9231], ["O", 0.3535, 0.8915, 0.6066], ["O", 0.2015, 0.0068, 0.167], ["O", 0.7822, 0.8552, 0.1152], ["O", 0.6976, 0.388, 0.34], ["O", 0.2799, 0.8594, 0.8618], ["O", 0.8999, 0.8916, 0.4812], ["O", 0.3311, 0.06, 0.9635], ["Sc", 0.9217, 0.4219, 0.6964], ["O", 0.9048, 0.2431, 0.3261], ["Al", 0.8038, 0.3093, 0.4282], ["Al", 0.1782, 0.1299, 0.394], ["Al", 0.3674, 0.4117, 0.8255], ["Al", 0.6041, 0.2977, 0.2467], ["O", 0.1955, 0.4377, 0.1788], ["O", 0.9799, 0.0487, 0.1566], ["O", 0.788, 0.7423, 0.3217], ["Al", 0.3537, 0.5412, 0.6137], ["Al", 0.204, 0.4053, 0.029], ["O", 0.5274, 0.2114, 0.9835], ["Al", 0.864, 0.1495, 0.2044], ["O", 0.116, 0.8832, 0.0132], ["O", 0.4664, 0.7216, 0.8478], ["Al", 0.9846, 0.5503, 0.9405], ["O", 0.6744, 0.5537, 0.925], ["O", 0.9632, 0.2509, 0.0949], ["O", 0.9802, 0.6856, 0.4522], ["Al", 0.0427, 0.8314, 0.4012], ["Al", 0.0573, 0.0499, 0.762], ["O", 0.7577, 0.1689, 0.4873], ["Al", 0.6383, 0.4849, 0.7878], ["O", 0.9705, 0.0483, 0.6343], ["O", 0.8936, 0.5664, 0.8122], ["Al", 0.9793, 0.5224, 0.4618], ["O", 0.7637, 0.5853, 0.4909], ["O", 0.2536, 0.6554, 0.5743], ["Sc", 0.0256, 0.3801, 0.2497], ["O", 0.2729, 0.6482, 0.994], ["Al", 0.7477, 0.4629, 0.0372], ["O", 0.4892, 0.5821, 0.545], ["O", 0.5855, 0.5971, 0.329], ["O", 0.6577, 0.7813, 0.524], ["Al", 0.635, 0.6318, 0.5669], ["O", 0.6028, 0.9284, 0.3291], ["O", 0.9059, 0.5164, 0.3095], ["Al", 0.0722, 0.7925, 0.8953], ["Al", 0.747, 0.9254, 0.9802], ["O", 0.8179, 0.0783, 0.9678], ["O", 0.3265, 0.299, 0.3745], ["O", 0.0389, 0.5333, 0.6161], ["Al", 0.9307, 0.2014, 0.9469], ["O", 0.6103, 0.0062, 0.989], ["O", 0.2883, 0.2738, 0.8015], ["O", 0.5404, 0.6917, 0.069], ["O", 0.3244, 0.5143, 0.3971], ["O", 0.7407, 0.3962, 0.7137], ["Al", 0.7988, 0.6919, 0.7783]]}, "run_times": ["r²SCAN and HSE06 on the channel's crystal in our DFT code (8 atoms): 8 s on 16 vCPUs (Intel Xeon).", "melt and quench of the insulator on the channel with PET-MAD, 10 runs (295 atoms): 708 to 4,097 s each on 16 vCPUs (AMD EPYC, Intel Xeon).", "r²SCAN relaxation of the stack in our DFT code, 10 runs (391 atoms): 145 to 469 s each on 16 vCPUs (AMD EPYC, Intel Xeon).", "melt, quench and vibrations of the glass with PET-MAD, on its energy's gradient, 6 runs (125 atoms): 2,994 to 4,761 s each on 4 vCPUs (AMD EPYC, Intel Xeon).", "r²SCAN relaxation of the glass in our DFT code, 6 runs (125 atoms): 98 to 219 s each on 16 vCPUs (AMD EPYC).", "levels of the glass in our DFT code, once with HSE06 and twice with dielectric-dependent PBE0, 6 runs (125 atoms): 138 to 210 s each on 16 vCPUs (AMD EPYC)."]}